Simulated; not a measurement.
{"formula": "BaSr3Ge2", "space_group": "Pmc2_1", "property": "piezoelectric response", "method": {"name": "r²SCAN, from the Berry phases and stresses of strained cells, the Born charges and the vibrations at Γ, at 0 K", "program": "dft", "known_error": "In our tests of r²SCAN on three crystals like wurtzite, d₃₃ was 2 to 20% from the measured one, and a soft crystal's coefficients, or those whose electrons' and atoms' parts largely cancel, can be much further off."}, "notes": ["The coefficients are the independent ones of one domain, in Voigt's notation, with x along a and y in the plane of a and b. e is for a held strain, and d for a free crystal. Both change sign in the inverted crystal."], "caution": "The crystal's structure or ground state is in some doubt; see the notes after the results.", "structure": {"cell": {"a": 5.222, "b": 9.624, "c": 8.385}, "sites": [["Ba", "2a", 0, 0.076, 0], ["Sr", "2a", 0, 0.3323, 0.3714], ["Sr", "2b", 0.5, 0.1735, 0.6665], ["Sr", "2b", 0.5, 0.4254, 0.0426], ["Ge", "2a", 0, 0.3538, 0.7575], ["Ge", "2b", 0.5, 0.1523, 0.2777]], "relaxed_in": "r²SCAN", "starting_structure": "a calculated one from the Alexandria database"}, "values": {"largest_longitudinal_e_C_per_m2": 0.32, "largest_longitudinal_d_pC_per_N": 8.5, "largest_shear_d_pC_per_N": 13.2, "size_of_hydrostatic_d_pC_per_N": 2.3, "largest_longitudinal_g_mV_m_per_N": 31.2, "largest_thickness_coupling_k2_percent": 0.6, "largest_shear_thickness_coupling_k2_percent": 1.2, "largest_clamped_film_e31f_C_per_m2": 0.3, "largest_harvesting_figure_GPa": 0.35, "e_C_per_m2": {"e15": 0.3, "e24": -0.07, "e31": 0.07, "e32": -0.2, "e33": 0.23}, "d_pC_per_N": {"d15": 12.8, "d24": -4.2, "d31": 2.1, "d32": -7.9, "d33": 8.1}, "elastic_constants_GPa": {"C11": 53.8, "C12": 21.6, "C13": 15.3, "C22": 51.1, "C23": 20.0, "C33": 44.2, "C44": 16.4, "C55": 23.5, "C66": 15.9}}, "ground_state": {"method": "r²SCAN", "program": "dft", "energy_above_hull_meV_per_atom": 4, "magnetic_order": "none"}, "notes_on_the_results": {"notes": ["The longitudinal e is largest in size along (x, y, z) = (0.70, 0.00, 0.72), at +0.32 C/m². Of that, 0.00 comes from the electrons with the atoms held, and +0.32 from the atoms' shifts, to which the vibration at 72 cm⁻¹ (46% Ba, 37% Ge and 17% Sr, by kinetic energy) gives +0.17.", "A plate's most nearly longitudinal thickness vibration has a coupling k² of up to 0.6%, with the plate's normal along (x, y, z) = (0.64, 0.00, 0.77). Along it, the static permittivity with the cell held is 31.4, and the stiffness against stretching is 54 GPa. A shear thickness vibration's k² is up to 1.2%, with the normal along a. Its motion is along (x, y, z) = (0.00, 0.00, 1.00), with an e of 0.30 C/m² in size and a stiffness at zero field of 23.5 GPa. The static permittivity along that normal is 34.3.", "In a film that its substrate holds in the plane, the transverse coefficient e₃₁,f, which is the charge on its faces for a stretch in the plane, is up to 0.30 C/m² in size, with the film's normal along c. With that normal, e₃₁,f is −0.30 C/m² for a stretch along (x, y, z) = (0.00, 1.00, 0.00), against −0.01 for one across that. Of the −0.30, +0.01 comes from the electrons with the atoms held, and −0.31 from the atoms' shifts. The harvesting figure e₃₁,f²/ε is up to 0.35 GPa, with the normal along c, where the film's relative permittivity is 29.5.", "In size, the largest longitudinal d is 8.5 pC/N, along (x, y, z) = (0.52, 0.00, 0.86). The largest voltage coefficient g of a plate with electrodes on its faces, which is d over the free crystal's permittivity, both along its normal, is 31.2 mV m/N, along (x, y, z) = (0.37, 0.00, 0.93). The largest shear coefficient of any cut is 13.2 pC/N in size, with the field along (x, y, z) = (0.00, 0.55, 0.84), and the shear in a plane that contains the field. The hydrostatic coefficient, which is the polarisation that an equal pressure on all sides gives, is 2.3 pC/N in size. For a field along the polar axis, in whichever sense gives the larger result, the least of the three principal strain coefficients is −7.9 pC/N.", "The remaining notes are on the crystal's structure and ground state.", "In r²SCAN, a gap as narrow as this crystal's is often half the real one, or less."]}, "run_times": {"this_property": ["r²SCAN DFPT Γ-point phonons, permittivity and Born charges with their ground state (12 atoms, 90 k-points, further k-points of its own for the field's response): 5.0 min on 16 vCPUs (Intel Xeon).", "r²SCAN single point with Berry-phase polarisation, 7 runs (12 atoms, 270 k-points): 25 to 52 s each on 16 vCPUs (Intel Xeon), summing to 4.6 min.", "Together these used 2.6 vCPU-hours."]}}